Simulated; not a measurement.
{"material": "amorphous Ba₃₅B₃₃Al₃₂ oxide", "family": "silicate glasses and oxynitrides", "design": {"base": "B", "second": "Ba", "second_percent": 35, "third": "Al", "third_percent": 32, "fourth": null, "fourth_percent": 0, "nitrogen": 0}, "nominal_atomic_percent": {"Al": 13.76, "B": 14.19, "Ba": 15.05, "O": 56.99}, "method": "One cell of this glass, which learned potentials quenched from the melt and DFT then relaxed. One cell's values scatter about the glass's. Springs kept the hot anions from pairing. So fast a quench leaves more disorder than a real glass has, and the composition may really crystallise or unmix. VASP then calculated the cells in r²SCAN+rVV10 at one k-point, without spin. A cell counts as relaxed if no force is over 0.15 eV/Å. A learned potential proposes how the ions follow a strain or a field, and directions in which it slides are pinned. That can leave one cell's modulus a fifth too high. The moduli are Voigt's averages, an upper bound. Neighbours are counted within 1.32 times the cation's usual distance to its three nearest anions, and their means are over the cations. The mean bond length averages each kind of bond's median. The formation energy is from the elements' crystals and molecules, whose runs had their own cutoff and k-meshes, with no correction. The electrons' responses are plain r²SCAN's. The spectrum is of independent electrons on a finer mesh, with the empty bands raised by HSE06's shift. Tauc's line is fitted where α is 30,000 to 200,000 per cm, and no gap is given where it ends well below the cells' lowest transitions. The index is at 633 nm, from ε∞ in a finite field, with that spectrum's dispersion.", "check_against_measurements": {"summary": "Against measurements on dense films and bulk glasses of oxides and oxynitrides, this method's mean error, and its root-mean-square error in a change, were: density 1% low and 5% (45 cases); Young's modulus 18% low and 21% (29 cases); index 1% high and 3% (34 cases); dielectric constant κ 3% low and 37% (76 cases); Tauc gap 13% low and 23% (31 cases, and 1 with no value). Over amorphous materials of all sorts, they were 1% high and 2% for 50 bond lengths, and 1% high and 13% for 53 coordination numbers. No formation energy or thermal conductivity was compared.", "properties": {"density": {"bar": "met", "least_change_taken_as_resolved": "12%"}, "Young's modulus": {"bar": "missed, with an error in a change of 21% (23% among films), against a bar of 11% and 64% for predicting no change", "least_change_taken_as_resolved": "26%"}, "refractive index": {"bar": "missed, with an error in a change of 4.1% among films, against a bar of 3.5% and 19% for predicting no change", "least_change_taken_as_resolved": "7%"}, "dielectric constant κ": {"bar": "missed, with an error in a change of 37% (45% among films), against a bar of 15% and 90% for predicting no change", "least_change_taken_as_resolved": "57%"}, "Tauc gap": {"bar": "missed, with an error in a change of 23%, against a bar of 9% and 39% for predicting no change", "least_change_taken_as_resolved": "26%"}, "mean bond length": {"bar": "missed, with an error in a change of 2.7% among films, against a bar of 2% and 22% for predicting no change", "least_change_taken_as_resolved": "4%"}, "mean coordination number": {"bar": "missed, with an error in a change of 13% (15% among films), against a bar of 10% and 69% for predicting no change", "least_change_taken_as_resolved": "17%"}}}, "atoms_in_the_cell": {"Al": 14, "B": 14, "Ba": 15, "O": 57}, "density_g_per_cm3": 3.886, "youngs_modulus_gpa": 48.51, "mean_coordination": 5.093, "mean_bond_length_angstrom": 2.276, "formation_energy_ev_per_atom": -3.063, "bulk_modulus_gpa": 53.725, "shear_modulus_gpa": 17.973, "failures": [], "structure_from_the_learned_potential": {"cubic_cell_side_angstrom": 11.471, "positions_angstrom": {"Al": [[7.845, 2.378, 3.924], [3.611, 3.7, 3.457], [2.442, 11.106, 4.799], [4.847, 10.48, 6.046], [2.387, 10.881, 10.678], [6.706, 2.58, 10.317], [5.277, 2.214, 5.915], [2.447, 1.186, 2.181], [8.681, 9.09, 8.526], [6.498, 8.001, 10.651], [4.538, 3.389, 8.547], [7.58, 8.571, 5.79], [6.463, 4.017, 1.732], [3.149, 0.894, 7.618]], "B": [[3.511, 8.19, 11.187], [4.679, 0.292, 0.846], [0.47, 0.457, 0.219], [5.569, 7.055, 4.815], [2.313, 9.201, 6.621], [0.302, 3.02, 9.811], [11.289, 6.948, 3.094], [6.882, 5.3, 10.645], [3.176, 5.905, 5.263], [6.701, 1.373, 1.353], [8.77, 8.112, 0.56], [9.914, 3.684, 5.559], [9.608, 7.058, 9.915], [10.276, 1.493, 4.749]], "Ba": [[3.17, 8.072, 3.044], [8.219, 1.186, 7.169], [7.837, 5.237, 7.548], [11.034, 3.351, 2.011], [11.176, 7.006, 6.815], [5.531, 11.062, 9.366], [1.527, 3.396, 6.206], [9.085, 11.094, 10.993], [0.41, 7.587, 0.159], [3.918, 7.114, 8.176], [10.678, 9.921, 3.653], [3.397, 4.341, 0.014], [0.21, 11.057, 7.924], [8.301, 6.562, 3.132], [6.504, 10.318, 3.203]], "O": [[3.185, 7.101, 0.467], [2.255, 2.897, 2.573], [3.994, 2.84, 4.92], [9.953, 8.37, 9.555], [6.74, 2.566, 0.662], [6.662, 1.635, 5.031], [6.108, 0.27, 0.697], [5.017, 2.437, 9.967], [0.672, 3.692, 10.823], [10.841, 2.823, 4.862], [2.492, 9.081, 10.859], [2.966, 5.277, 4.062], [8.318, 8.995, 4.282], [2.126, 0.609, 6.231], [1.568, 8.648, 7.587], [9.818, 6.029, 9.125], [5.788, 3.242, 7.275], [10.541, 0.545, 5.643], [9.168, 6.967, 11.272], [2.763, 11.434, 9.041], [0.49, 10.939, 10.706], [4.834, 4.036, 2.27], [4.065, 4.93, 9.163], [6.597, 5.283, 0.519], [10.619, 7.201, 4.262], [9.392, 1.384, 3.718], [4.784, 8.407, 10.658], [9.229, 10.71, 8.365], [4.797, 0.615, 6.879], [4.179, 0.958, 1.893], [9.665, 8.874, 1.2], [8.593, 3.376, 5.415], [10.392, 4.625, 6.363], [10.935, 5.904, 2.264], [2.313, 5.916, 6.287], [11.425, 2.329, 8.815], [1.769, 9.523, 5.365], [1.8, 0.781, 0.546], [4.141, 10.643, 4.46], [4.022, 11.038, 11.419], [7.711, 3.89, 2.931], [10.867, 0.996, 0.789], [5.641, 7.552, 3.577], [6.692, 6.436, 9.901], [7.301, 4.183, 9.964], [1.695, 0.092, 3.307], [7.407, 8.332, 0.678], [3.661, 9.492, 6.89], [6.682, 6.984, 5.636], [0.744, 7.895, 2.654], [7.216, 9.118, 9.509], [7.234, 1.237, 2.536], [7.596, 1.269, 9.686], [3.12, 2.578, 7.932], [4.348, 6.698, 5.434], [8.642, 8.119, 7.087], [6.441, 9.861, 6.168]]}}, "structure_relaxed_by_dft": {"cubic_cell_side_angstrom": 11.437, "positions_angstrom": {"Al": [[7.817, 2.365, 3.898], [3.58, 3.675, 3.432], [2.402, 11.062, 4.848], [4.851, 10.49, 6.058], [2.374, 10.857, 10.663], [6.699, 2.569, 10.246], [5.23, 2.248, 5.886], [2.454, 1.131, 2.209], [8.669, 9.024, 8.506], [6.449, 7.975, 10.627], [4.508, 3.406, 8.531], [7.559, 8.572, 5.784], [6.463, 3.999, 1.712], [3.132, 0.924, 7.63]], "B": [[3.477, 8.158, 11.164], [4.69, 0.259, 0.841], [0.455, 0.416, 0.256], [5.525, 7.091, 4.754], [2.359, 9.153, 6.704], [0.363, 2.989, 9.793], [11.273, 6.961, 3.077], [6.842, 5.288, 10.595], [3.127, 5.905, 5.177], [6.72, 1.372, 1.315], [8.718, 8.094, 0.548], [9.874, 3.672, 5.518], [9.578, 6.983, 9.893], [10.254, 1.487, 4.752]], "Ba": [[3.155, 8.171, 2.989], [8.115, 1.039, 7.06], [7.845, 5.191, 7.492], [10.966, 3.346, 1.995], [11.198, 7.003, 6.775], [5.524, 11.012, 9.327], [1.493, 3.391, 6.21], [9.069, 11.079, 10.921], [0.405, 7.539, 0.142], [4.063, 7.054, 8.063], [10.616, 9.944, 3.583], [3.37, 4.357, 0.041], [0.224, 10.991, 7.899], [8.276, 6.593, 3.093], [6.439, 10.328, 3.205]], "O": [[3.165, 7.043, 0.447], [2.255, 2.848, 2.538], [3.92, 2.845, 4.92], [9.937, 8.298, 9.523], [6.758, 2.565, 0.623], [6.577, 1.643, 4.959], [6.118, 0.27, 0.666], [5.009, 2.426, 9.922], [0.71, 3.657, 10.82], [10.809, 2.826, 4.806], [2.461, 9.083, 10.948], [2.932, 5.261, 3.98], [8.279, 9.017, 4.273], [2.111, 0.632, 6.249], [1.67, 8.546, 7.683], [9.805, 5.942, 9.122], [5.73, 3.301, 7.228], [10.538, 0.567, 5.673], [9.099, 6.936, 11.24], [2.749, 11.397, 9.024], [0.463, 10.915, 10.66], [4.842, 3.95, 2.27], [4.035, 4.939, 9.168], [6.56, 5.272, 0.507], [10.589, 7.215, 4.24], [9.349, 1.334, 3.744], [4.74, 8.386, 10.609], [9.217, 10.64, 8.327], [4.785, 0.663, 6.875], [4.186, 0.821, 1.954], [9.623, 8.855, 1.182], [8.56, 3.304, 5.418], [10.342, 4.645, 6.293], [10.937, 5.909, 2.245], [2.293, 5.898, 6.226], [0.029, 2.299, 8.79], [1.746, 9.496, 5.476], [1.801, 0.698, 0.586], [4.102, 10.603, 4.491], [4.031, 11.023, 11.347], [7.723, 3.886, 2.909], [10.832, 0.946, 0.863], [5.639, 7.593, 3.517], [6.641, 6.424, 9.846], [7.281, 4.177, 9.914], [1.671, 0.055, 3.338], [7.351, 8.312, 0.688], [3.706, 9.492, 6.933], [6.61, 7.021, 5.624], [0.746, 7.929, 2.631], [7.209, 9.072, 9.49], [7.255, 1.233, 2.498], [7.585, 1.262, 9.599], [3.081, 2.602, 7.945], [4.283, 6.735, 5.321], [8.62, 8.061, 7.062], [6.463, 9.9, 6.194]]}}, "run_times": ["melt and quench on the learned potential PET-MAD-S 1.6 (with VASP's single points, to correct its pressure), 6 runs (100 atoms): 7,331 to 7,776 s each on 4 vCPUs (AMD EPYC).", "r²SCAN+rVV10 relaxation in VASP, 6 runs (100 atoms): 244 to 1,265 s each on 16 vCPUs (AMD EPYC, Intel Xeon).", "r²SCAN response to a field in VASP, 4 runs (100 atoms): 560 to 1,013 s each on 16 vCPUs (AMD EPYC, Intel Xeon).", "r²SCAN+rVV10 force constants in VASP, 4 runs (100 atoms): 350 to 1,020 s each on 16 vCPUs (Intel Xeon).", "r²SCAN+rVV10 elastic constants in VASP, 6 runs (100 atoms): 533 to 1,176 s each on 16 vCPUs (AMD EPYC, Intel Xeon).", "HSE06 levels in VASP, 4 runs (100 atoms): 134 to 337 s each on 16 vCPUs (AMD EPYC, Intel Xeon).", "r²SCAN optical spectrum in VASP, 4 runs (100 atoms): 423 to 597 s each on 16 vCPUs (AMD EPYC)."]}